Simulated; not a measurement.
{"formula": "Rb3TlMn2Br9", "space_group": "P-3m1", "property": "magnetic ordering temperature, exchange couplings and magnons", "method": {"name": "r²SCAN linear response, with a classical Monte Carlo", "program": "The DFT code and UppASD 6.0.2"}, "notes": ["The spins are turned slightly, with all the electrons free to relax, and the energy is mapped on E = −Σ J e·e over pairs of unit vectors, so a positive J favours parallel spins.", "The response leaves out the U with which the crystal was relaxed.", "The Curie–Weiss temperature is much rougher than an ordering temperature, and can have the wrong sign where couplings compete.", "A coupling's neighbours are the number of such pairs that an atom of its first site has, on average.", "The values leave out spin–orbit coupling.", "The remaining notes are on the crystal's structure and ground state.", "r²SCAN+U+rVV10 can choose the wrong magnetic order, or give one to a crystal that really has none."], "caution": "Some of these results are doubtful; see the notes after them.", "structure": {"cell": {"a": 7.7, "c": 9.504}, "sites": [["Rb", "1a", 0, 0, 0], ["Rb", "2d", "1/3", "2/3", 0.3297], ["Tl", "1b", 0, 0, 0.5], ["Mn", "2d", "1/3", "2/3", 0.8433], ["Br", "3e", 0.5, 0, 0], ["Br", "6i", 0.1745, 0.8255, 0.6808]], "relaxed_in": "r²SCAN+U+rVV10 (U = 1.7 eV on Mn)", "starting_structure": "a calculated one from the Alexandria database"}, "values": {"neel_temperature_K": 142, "mean_field_temperature_K": 192, "curie_weiss_temperature_K": 21, "model_keeps_the_order": true, "magnon_bandwidth_meV": 40, "fastest_magnon_speed_km_per_s": 11, "mean_spins_with_what_they_induce_μB": {"Mn": 4.54}, "chief_couplings": [{"pair": "Mn–Mn", "distance_Å": 5.35, "neighbours": 3, "spins": "opposed", "J_meV": -6.7}, {"pair": "Mn–Mn", "distance_Å": 7.7, "neighbours": 6, "spins": "parallel", "J_meV": -1.0}, {"pair": "Mn–Mn", "distance_Å": 7.9, "neighbours": 3, "spins": "parallel", "J_meV": 8.1}, {"pair": "Mn–Mn", "distance_Å": 9.38, "neighbours": 3, "spins": "opposed", "J_meV": -0.23}, {"pair": "Mn–Mn", "distance_Å": 11.03, "neighbours": 3, "spins": "parallel", "J_meV": 4.6}, {"pair": "Mn–Mn", "distance_Å": 13.45, "neighbours": 6, "spins": "parallel", "J_meV": -0.27}]}, "ground_state": {"method": "r²SCAN+U+rVV10", "program": "dft", "energy_above_hull_meV_per_atom": 52, "magnetic_order": "antiferromagnetic"}, "notes_on_the_results": {"notes": ["An oxide or a halide without a gap is often a false metal, whose couplings can be far from the real crystal's.", "In this calculation it is a metal. The moment on Tl (0.14 μB) counts as induced, and not as a spin. Induced moments are by Hirshfeld's partitioning.", "All of one atom's couplings add up to: Mn +49.6 meV. In such a sum each counts as positive where it favours this order. The model fades them out between 12 and 24 Å, and each sum is of the faded ones, though the chief couplings are given whole. In the model, parallel spins lie 22 meV per spin above this order, with the structure held.", "In the model this order is stable against every small turn, so no spiral, canting or other order lies lower.", "The magnons are from linear spin-wave theory without anisotropy. The long waves' speed in the slowest direction couldn't be settled. The higher magnons would be broadened by the electrons' spin flips.", "The response is on a k-mesh of 144 points, with a smearing of 0.1 eV.", "A metal's distant couplings converge slowly. In our test on 142 metals of up to 16 atoms, by the force theorem, a k-mesh 1.5 times as fine, with the couplings faded out by 36 Å, changed the mean-field temperature by a median 1%. It changed those stiffnesses and magnon speeds that we would give as values by a median 3%, and one in ten by over 14%, and it reversed the order's stability against small turns in 9 of the metals.", "The remaining notes are on the crystal's structure and ground state.", "The crystal's relaxation moved far from the starting structure.", "The ground state's Fermi level lies about 1.0 eV below a gap of about 2.4 eV, with 2 holes between them for every 30 atoms.", "The crystal comes out as a metal with its U, which suits insulators: a U favours moments, and an order of charges or orbitals that would open a gap can be missed."]}, "run_times": {"this_property": ["r²SCAN single point (30 atoms, 36 k-points, spin-polarised, light settings): 30 s on 16 vCPUs (Intel Xeon).", "r²SCAN single point with exchange couplings (30 atoms, 144 k-points, spin-polarised): 13 min on 16 vCPUs (Intel Xeon).", "UppASD, classical Heisenberg Monte Carlo temperature scan with the model's ground state and spin waves (4 spins and 488 couplings per cell, supercells of some thousands of spins): 2.9 min on 2 vCPUs (AMD EPYC).", "Together these used 3.6 vCPU-hours."]}}